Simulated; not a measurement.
{"formula": "ScNiZn2", "space_group": "Cmcm", "property": "optical response and colour of a metal", "method": {"name": "r²SCAN", "program": "dft", "known_error": "In our tests on 21 metals, its reflectance near 633 nm missed the measured one by 4 percentage points in the median, but by 19 to 28 in copper, TiN and AuAl₂, and in an earlier test by 38 in VN."}, "notes": ["The spectrum is that of independent particles, without local fields or spin–orbit coupling. The free electrons' damping isn't calculated, but taken as 0.1 eV. The transitions between bands are smeared by 0.1 eV, and their lifetimes, which would smooth peaks and dips, are left out.", "A reflectance is a flat surface's at normal incidence, and the colour is that of its mirror reflection in daylight. They and ε are means over polarisations. The film is free-standing and has that mean ε, and the sunlight is AM1.5G. The sphere is far smaller than the wavelength, and a value for a range is a mean over photon energy. The dip is the lowest clear local minimum from 390 to 750 nm, and its place is only rough.", "The lowest plasmon is taken as the first energy at which ε₁ rises through zero with an ε₂ under 2, or under 5 if that zero is sharp. The strongest peak of energy loss can lie far higher. Over 8 eV ε₁ often grazes zero, so the plasmon can be many eV wide, and another zero could have counted. Its energy hasn't been tested against measurement."], "structure": {"cell": {"a": 3.914, "b": 8.806, "c": 6.988}, "sites": [["Sc", "4c", 0, 0.0648, 0.25], ["Ni", "4c", 0, 0.7769, 0.25], ["Zn", "8f", 0, 0.3571, 0.0559]], "relaxed_in": "r²SCAN", "starting_structure": "a calculated one from the Open Quantum Materials Database"}, "values": {"unscreened_plasma_energy_of_free_electrons_eV": 4.53, "least_unscreened_plasma_energy_over_polarisations_eV": 3.24, "polarisation_of_plasmon_and_onset": "along a", "lowest_plasmon_eV": 13.92, "interband_onset_eV": null, "reflectance_percent": {"450 nm": 59, "550 nm": 57, "633 nm": 53, "650 nm": 54}, "permittivity_at_633_nm": {"ε1": -0.74, "ε2": 19}, "dip_in_reflectance": {"wavelength_nm": 620, "reflectance_percent": 53}, "interband_ε2": {"0.5 eV": 65, "0.75 eV": 44, "1 eV": 39, "1.25 eV": 28, "1.5 eV": 18, "2 eV": 19, "3 eV": 12, "5 eV": 6.4}, "plasmonic_quality_−ε1/ε2_at_633_nm": 0.04, "colour_CIELAB": {"L*": 80, "a*": -2, "b*": -3, "C*": 3}, "sunlight_absorbed_by_an_opaque_piece_percent": 37, "daylight_through_a_10_nm_film_percent": 21, "width_of_hyperbolic_range_eV": 0.0, "absorption_of_a_small_sphere_in_water_um2_per_um3": {"400 to 700 nm": 16, "700 to 1350 nm": 5.7}, "mean_interband_ε2_from_800_to_2500_nm": 36}, "ground_state": {"method": "r²SCAN", "program": "dft", "energy_above_hull_meV_per_atom": 10, "magnetic_order": "none"}, "notes_on_the_results": {"notes": ["The free electrons' plasma energy is 4.53 eV (5.1 along a, 3.2 along b and 5.0 along c). The plasmon is given for light polarised along a, where the crystal conducts best. With the transitions between bands, the lowest plasmon lies at 13.92 eV, where that polarisation's ε₁ rises through zero and ε₂, with the free electrons' part, is 0.68.", "For light polarised along a, the ε₂ of the transitions between bands is already over 1 at 0.3 eV, the lowest energy that is looked at, so no onset is given. A clear window, in which it stays under 1 just above the plasmon, is looked for only where the plasmon lies under 5 eV.", "At 633 nm, by axis, ε is −6.9 + 18i along a, 3.1 + 28i along b and 1.6 + 11i along c. Depending on the polarisation, it reflects 61% along a, 57% along b and 42% along c, a contrast of 19 points.", "The absorption of a small sphere of it in water has no strong, clear peak between 0.5 and 5 eV, but rises to 79 μm² per μm³ by 5 eV. The sphere's plasmon needs ε₁ near −3.5 and a small ε₂.", "From 1.45 eV to 2.39 eV, ε₁ is negative for one polarisation and positive for another. But to count as hyperbolic it has to be larger in size than ε₂ in both, and no such range is 0.05 eV wide. Within that stretch it comes nearest at 2.08 eV, where ε is −6.8 + 17i along a, 2.3 + 30i along b and 4.0 + 14i along c."]}, "run_times": {"this_property": ["r²SCAN single point with independent-particle optics (8 atoms, 480 k-points, 58 empty bands, k·p interpolation between the k-points): 16 min on 4 vCPUs (AMD EPYC)."]}}